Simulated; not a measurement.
{"formula": "Ag2CdO4", "space_group": "I4_1/amd", "property": "Seebeck coefficient against doping and temperature", "of": {"carriers": "electrons"}, "method": {"name": "Boltzmann equation at a constant relaxation time, on HSE06's bands with spin–orbit coupling, as our own script fitted them to its levels and r²SCAN's", "program": "The DFT code and BoltzTraP2 26.3.1", "known_error": "In our tests on 16 doped crystals with gaps under 1 eV in r²SCAN, it missed 66 measured coefficients by 20 μV/K in the median, and nine in ten by under 70."}, "notes": ["BoltzTraP2 interpolated the bands from 182 k-points that symmetry leaves distinct, and misses further points near the edges by about 2 meV.", "Each mass is that of one parabolic band with as many electrons and the same conductivity or Seebeck coefficient.", "While one sign of carrier conducts, the coefficient depends on how the relaxation time changes with energy, and not on its length. The second set of values has scattering in proportion to the density of states, which in doped crystals missed measurements by more, nearly always falling short, and sometimes had the wrong sign.", "Doping only moves the Fermi level in the static crystal's bands, which is crude at 10²¹ per cm³. Phonon drag and polarons are left out, and whether the crystal can be so doped or so heated isn't calculated.", "The remaining notes are on the crystal's structure and ground state.", "The gap of an oxide of Zn, Cd, In or tetravalent Sn in r²SCAN is often half the real one."], "caution": "Some of these results are doubtful; see the notes after them.", "values": {"net_doping_per_cm3": [1e+18, 1e+19, 1e+20, 1e+21], "seebeck_coefficient_microvolt_per_K": {"300 K": [-652, -454, -255, -64], "600 K": [-708, -510, -311, -116], "900 K": [-747, -549, -351, -159]}, "seebeck_coefficient_with_scattering_by_density_of_states_microvolt_per_K": {"300 K": [-646, -448, -250, -56], "600 K": [-694, -496, -297, -92], "900 K": [-720, -521, -322, -119]}, "seebeck_coefficient_by_axis_microvolt_per_K": {"a": {"300 K": [-654, -455, -256, -64], "600 K": [-709, -511, -312, -117], "900 K": [-748, -550, -352, -159]}, "c": {"300 K": [-590, -391, -193, -37], "600 K": [-652, -453, -256, -77], "900 K": [-693, -494, -297, -111]}}, "conductivity_over_relaxation_time_1e18_per_ohm_m_s": {"300 K": [0.024, 0.24, 2.4, 27], "600 K": [0.025, 0.25, 2.6, 26], "900 K": [0.025, 0.25, 2.5, 25]}, "conductivity_over_relaxation_time_by_axis_1e18_per_ohm_m_s": {"a": {"300 K": [0.035, 0.35, 3.6, 40], "600 K": [0.037, 0.38, 3.8, 38], "900 K": [0.037, 0.37, 3.7, 37]}, "c": {"300 K": [0.002, 0.02, 0.18, 0.92], "600 K": [0.0013, 0.013, 0.13, 0.84], "900 K": [0.001, 0.01, 0.097, 0.73]}}, "fermi_level_above_the_conduction_band_bottom_eV": {"300 K": [-0.14, -0.08, -0.01, 0.11], "600 K": [-0.32, -0.2, -0.07, 0.1], "900 K": [-0.51, -0.33, -0.15, 0.08]}, "conductivity_mass_in_electron_masses": {"300 K": [1.2, 1.2, 1.2, 1.0], "600 K": [1.1, 1.1, 1.1, 1.1], "900 K": [1.1, 1.1, 1.1, 1.1]}, "seebeck_mass_in_electron_masses": {"300 K": [3.4, 3.4, 3.3, 2.2], "600 K": [2.6, 2.6, 2.6, 2.2], "900 K": [2.4, 2.4, 2.4, 2.2]}, "highest_power_factor_over_relaxation_time_1e10_W_per_m_K2_s": {"300 K": 19, "600 K": 39, "900 K": 62}, "doping_at_that_power_factor_per_cm3": {"300 K": 3e+20, "600 K": 5e+20, "900 K": 1e+21}, "seebeck_coefficient_at_that_power_factor_microvolt_per_K": {"300 K": -162, "600 K": -169, "900 K": -159}, "gap_of_these_bands_eV": 1.99}, "structure": {"origin_choice": 2, "cell": {"a": 5.91, "c": 11.531}, "sites": [["Ag", "8c", 0, 0, 0], ["Cd", "4b", 0, 0.25, 0.375], ["O", "16h", 0, 0.02, 0.7554]], "relaxed_in": "r²SCAN", "starting_structure": "a calculated one from the Materials Project"}, "ground_state": {"method": "r²SCAN", "program": "dft", "energy_above_hull_meV_per_atom": 117, "magnetic_order": "none"}, "notes_on_the_results": {"notes": ["The bands are r²SCAN's, corrected by a fit to HSE06's own levels at 35 k-points. Near the edges the fit misses a point that is left out of it by about 7 meV, on average.", "The bands have a gap of 1.99 eV, against a gap of 0.82 eV in r²SCAN with spin–orbit coupling.", "Within 0.3 eV of their bottom, the conduction bands have minima at the zone-boundary point k = (0.5, 0.5, 0.5) (one valley), at the zone-boundary point k = (0.5, 0.5, 0.5) (one valley, 0.03 eV higher), at the zone-boundary point k = (0.5, 0.5, 0.5) (one valley, 0.29 eV higher) and at the zone-boundary point k = (0.5, 0.5, 0) (one valley, 0.29 eV higher). Here k is in the reciprocal axes of the conventional cell. Valleys with a barrier of under 15 meV between them count as one.", "The values without an axis are for grains of all orientations side by side. It can conduct under 5% as well along c as it does at best, so the coefficient there is of little use.", "The highest power factor is sought among the dopings of 10¹⁷ to 10²¹ per cm³ that give the coefficient the carriers' own sign, and leave the Fermi level within 0.5 eV of the gap. At 900 K it is still rising at one of those limits.", "The remaining notes are on the crystal's structure and ground state.", "The crystal lies 117 meV per atom above another structure of this formula, one built by analogy with a form of Cu₂CdO₄, in space group I4_1/a."]}, "run_times": {"this_property": ["r²SCAN+SOC single point with band energies, 6 runs (14 atoms, 5×5×5 k-mesh): from 6 s (bands at 5 k-points) to 25 s (bands at 36 k-points) on 16 vCPUs, summing to 1.7 min.", "Gaussian-process model of a hybrid's correction to the bands, 3 runs: 1 to 2 s each on 4 vCPUs (Intel Xeon), summing to 5 s.", "HSE06+SOC single point with band energies, 2 runs (14 atoms, 16 k-points, light settings): 73 s (bands at 18 k-points) and 76 s (bands at 12 k-points) on 16 vCPUs.", "BoltzTraP2, band interpolation and Boltzmann transport (14 atoms, 14 bands, 182 irreducible k-points): 6 s on 4 vCPUs (Intel Xeon).", "BoltzTraP2, band interpolation and search for valleys (14 atoms, 14 bands, 182 irreducible k-points): 2 s on 4 vCPUs (Intel Xeon).", "Together these used 68 vCPU-minutes."]}}